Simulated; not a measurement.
{"formula": "RbK2ZnCl5", "space_group": "I4/mcm", "property": "spin–orbit splittings at the band edges", "method": {"name": "r²SCAN with spin–orbit coupling", "program": "dft", "known_error": "In our tests on 11 semiconductors with no atom heavier than tellurium, r²SCAN's split-off energies were typically 5% under the measured ones (in Carrier and Wei, arXiv:cond-mat/0403409), while its gaps are usually too narrow, and its spin splittings have had only one test against measurement (Sakano et al., arXiv:1205.3005)."}, "notes": ["The bands, and so the gap, were made self-consistent with spin–orbit coupling, with no atom moved.", "The crystal has an inversion, which with time reversal keeps every level twofold, so no band's spins are split.", "Coordinates of k are in the reciprocal axes of the conventional cell.", "The remaining notes are on the crystal's structure and ground state.", "The gap of a halide in r²SCAN+rVV10 is typically 25 to 35% too narrow, by our tests."], "values": {"r²SCAN_gap_without_the_coupling_eV": 4.96, "r²SCAN_gap_with_the_coupling_eV": 4.95, "valence_top_at": "zone-boundary point k = (0, 0, 1)", "conduction_bottom_at": "Γ", "valence_spin_splitting_meV": 0, "valence_spin_splitting_coefficient_α_eV_Å": 0, "conduction_spin_splitting_meV": 0, "conduction_spin_splitting_coefficient_α_eV_Å": 0}, "structure": {"cell": {"a": 8.402, "c": 13.883}, "sites": [["Rb", "4a", 0, 0, 0.25], ["K", "8h", 0.16, 0.66, 0], ["Zn", "4b", 0, 0.5, 0.25], ["Cl", "4c", 0, 0, 0], ["Cl", "16l", 0.1481, 0.6481, 0.3513]], "relaxed_in": "r²SCAN+rVV10", "starting_structure": "a calculated one from the Alexandria database"}, "ground_state": {"method": "r²SCAN+rVV10", "program": "dft", "energy_above_hull_meV_per_atom": 0, "magnetic_order": "none"}, "notes_on_the_results": {"notes": ["Without the coupling, neither edge is a threefold level that lies clear of the other bands, so no split-off energy is given."]}, "run_times": {"this_property": ["r²SCAN single point, 2 runs (18 atoms): 12 s (3×3×3 k-mesh) and 18 s (75 k-points) on 4 vCPUs (Intel Xeon).", "r²SCAN single point with band energies (18 atoms, 3×3×3 k-mesh, bands at 37 k-points): 12 s on 16 vCPUs (Intel Xeon).", "r²SCAN single point with band energies, 2 runs (18 atoms, 3×3×3 k-mesh): 14 s (bands at 6 k-points) and 18 s (bands at 12 k-points) on 4 vCPUs (Intel Xeon).", "r²SCAN+SOC single point with band energies (18 atoms, 3×3×3 k-mesh, with a search for the band edges over many further k-points): 18 s on 16 vCPUs (Intel Xeon).", "Together these used 12 vCPU-minutes."]}}